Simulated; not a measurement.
{"fragment": "C2H2", "formula": "C2H2", "face": "CoAl(110)", "about": "Part of a network of reactions for the thermal atomic layer deposition of CoAl on itself. The slab was cut from the crystal at rev-vdW-DF2's lattice (a = 2.839 Å), and is 6.2 Å thick, with its lowest 50% of atoms held and Al and Co outermost. It's the face that NiAl and RhAl have lowest in rev-vdW-DF2, and its surface energy is 5% above that of CoAl's own lowest, (210), at the middle of the film's range of chemical potentials. In rev-vdW-DF2's tests of this slab with Cl, CO and an adatom, a finer k-mesh than the energies' moved an energy of adsorption by up to 0.02 eV (0.8%), a wider cell (where the site was the same) by 0.006 eV (0.3%), and more held layers by 0.04 eV (1.9%), where the percentages are of those energies' mean size. The clean slab has no moment in rev-vdW-DF2, but r²SCAN+rVV10 has a magnetic state that is 41 meV an atom lower, which isn't used.", "method": "Plane-wave PAW DFT. rev-vdW-DF2 made the structures and vibrations, from starts that learned potentials proposed, and r²SCAN+rVV10, optB88-vdW and RPBE are single points on those structures. optB88-vdW is close kin to rev-vdW-DF2, so their agreement shows little, and RPBE has no dispersion, so it binds large fragments too weakly. A star marks what is adsorbed. Each fragment is alone in its cell on a clean face, where a film that grows is crowded and rough. Energies are electronic, with no zero-point energy unless they say so. The slab is Al32Co32, with its lowest 32 atoms held, in a cell of 0.91 nm² by 22.5 Å, with a dipole correction. Its k-mesh is 2×2 shifted for structures and 3×3 shifted for energies, which are extrapolated from a Gaussian smearing of 0.2 eV. Each energy had a search for lower electronic states. rev-vdW-DF2's also tested for a magnet, and the other methods have spin only where it found one. Free molecules and solids were relaxed in rev-vdW-DF2 too, in cells and meshes of their own, and each method has one cutoff for them and the slab. Atoms count as bonded within 1.22 times the sum of their covalent radii plus 0.1 Å, and hollows of different stacking aren't told apart. Wavenumbers are with the slab held still, so by the reduced mass the stretch of a bond to one of its atoms is too low, by up to about half where that atom is much the lighter.", "search": "The learned potential PET-MAD relaxed 40 starts, which were made by docking it at random sites. It then tried 16 changes to the lowest. Another learned potential relaxed 96 more starts. DFT relaxed 2 of the proposed structures.", "known_errors": ["Against 9 binding energies of H, O and small molecules on Ru, Rh and Ir, derived from measurements, the mean absolute error was 0.33 eV (29% of the mean size) in rev-vdW-DF2, 0.49 (43%) in r²SCAN+rVV10, 0.33 (29%) in optB88-vdW and 0.29 (25%) in RPBE. In rev-vdW-DF2, all of them were too strong. RPBE's error is mostly that of NH₃ and two alkanes, which it binds too weakly or not at all. In rev-vdW-DF2, 7 differences between them of over 0.2 eV (0.61 on average) were 25% off, and 100% had the right sign. So rev-vdW-DF2 missed our pass mark (0.2 eV and 25%, with differences under 50% off and 85% right in sign). Trends between faces are barely tested. No measured case had a halogen, a precursor or a large ligand, or was on Mo or a compound.", "A random 75 early fragments were searched again, about three times as hard and from another seed. In rev-vdW-DF2 that found a state over 0.1 eV lower (3% of a mean formation energy) in 6 of them, by at most 0.8 eV. The larger ones among them had had about 50 to 65 starts on PET-MAD, where later ones have 112."], "adsorption_energy_eV": {"reaction": "C2H2(g) → C2H2*", "rev-vdW-DF2": -3.06, "r²SCAN+rVV10": -3.48, "optB88-vdW": -2.9, "RPBE": -2.31, "range": "1.17 eV, 40% of their mean size (0.58 eV without RPBE)", "signs": "agree"}, "formation_energy_eV": {"reaction": "2 CH4(g) → C2H2* + 3 H2(g)", "rev-vdW-DF2": 1.44, "r²SCAN+rVV10": 1.43, "optB88-vdW": 1.52, "RPBE": 2.22, "range": "0.79 eV, 48% of their mean size (0.09 eV without RPBE)", "signs": "agree"}, "desorption": {"about": "Whole, by detailed balance with an ideal gas, assuming that every collision sticks with no barrier, on 15 sites a nm². It may react sooner. The adsorbate's atoms vibrate harmonically on a rigid slab, with imaginary modes and those under 50 cm⁻¹ raised to that, which understates the entropy of what is loosely bound.", "°C": [200, 300, 400], "rev-vdW-DF2_zero_point_change_on_adsorbing_eV": 0.08, "free_energy_of_adsorption_at_10_Pa_eV": {"rev-vdW-DF2": [-1.8, -1.54, -1.28], "r²SCAN+rVV10": [-2.22, -1.96, -1.7], "optB88-vdW": [-1.64, -1.38, -1.13], "RPBE": [-1.05, -0.79, -0.54]}, "log10_rate_constant_per_s": {"rev-vdW-DF2": [-15.0, -9.4, -5.5], "r²SCAN+rVV10": [-19.4, -13.1, -8.6], "optB88-vdW": [-13.3, -8.0, -4.3], "RPBE": [-7.0, -2.8, 0.1], "range": [12.4, 10.3, 8.7], "range_without_RPBE": [6.1, 5.1, 4.3]}}, "in_rev-vdW-DF2": {"bonded": "C to 1 Al and 2 Co (×2)", "bonds_to_the_slab_Å": {"C1–Co(s)": [2.03, 2.03], "C1–Al(s)": [2.07], "C3–Co(s)": [2.03, 2.03], "C3–Al(s)": [2.07]}, "own_bonds_Å": {"C1–H2": 1.1, "C1–C3": 1.38, "C3–H4": 1.1}, "bader_charge_e": -1.3, "bader_charges_e": {"C1": -0.72, "H2": 0.08, "C3": -0.72, "H4": 0.08}, "work_function_eV": {"clean": 5.0, "with_it": 4.59}, "d_band_centre_of_the_bonded_atoms_when_clean_eV": -0.72, "largest_move_of_a_slab_atom_Å": 0.2, "wavenumbers_cm-1": "264 315 338 464 476 742 824 899 1084 1330 2981 2996", "poses_and_their_eV_above_it_on_the_structures_mesh": [["C to 1 Al and 2 Co (×2)", 0.0], ["C to 2 Al and 1 Co (×2)", 0.21]], "structure_Å": "C1 0.00 0.00 1.34; H2 0.50 -0.35 2.25; C3 -1.12 0.79 1.34; H4 -1.62 1.15 2.25; Al(s) 1.22 -0.86 -0.09; Co(s) -1.30 -0.65 -0.07; Co(s) 0.18 1.45 -0.07; Al(s) -2.34 1.66 -0.09"}, "run_times": ["a search for a fragment's poses with the learned potential PET-MAD (68 atoms): 142 s on 16 vCPUs (AMD EPYC).", "relaxations with a learned potential, and not DFT (68 atoms): 15 s on one shared H100.", "rev-vdW-DF2 relaxation of a slab, 3 runs (64 to 68 atoms): 17 to 52 s each on 16 vCPUs (AMD EPYC).", "rev-vdW-DF2 single point on a slab, with a search for lower electronic states, 3 runs (64 to 68 atoms): 11 to 335 s each on 16 vCPUs (AMD EPYC).", "r²SCAN+rVV10 single point on a slab, with a search for lower electronic states, 2 runs (64 to 68 atoms): 62 to 99 s each on 16 vCPUs (AMD EPYC).", "optB88-vdW single point on a slab, with a search for lower electronic states, 2 runs (64 to 68 atoms): 23 to 25 s each on 16 vCPUs (AMD EPYC).", "RPBE single point on a slab, with a search for lower electronic states, 2 runs (64 to 68 atoms): 15 to 36 s each on 16 vCPUs (AMD EPYC).", "rev-vdW-DF2 force constants of an adsorbate by finite differences in the DFT code (68 atoms): 312 s on 16 vCPUs (Intel Xeon)."]}